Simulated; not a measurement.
{"formula": "LaCoAl3", "space_group": "Pnma", "property": "altermagnetism and spin splitting", "method": {"name": "r²SCAN", "program": "dft", "known_error": "Its classing of a given order agreed with a second analysis for all 137 antiferromagnets in our tests, so it is as sure as the calculated order and structure."}, "notes": ["The remaining notes are on the crystal's structure and ground state.", "r²SCAN puts the magnetic metals Cr, Fe and Co too low in energy beside many of their compounds, so one that has been made can seem unstable, most of all where that element is among its competing phases.", "r²SCAN can give a metal moments that are too large, or that the real one lacks, and can choose the wrong order."], "values": {"is_altermagnet": false, "largest_spin_moment_within_a_sphere_μB": 0.72}, "structure": {"cell": {"a": 8.24, "b": 4.1, "c": 10.99}, "sites": [["La", "4c", 0.1797, 0.25, 0.0064], ["Co", "4c", 0.116, 0.25, 0.3584], ["Al", "4c", 0.0489, 0.25, 0.58], ["Al", "4c", 0.3553, 0.25, 0.7297], ["Al", "4c", 0.3841, 0.25, 0.2674]], "relaxed_in": "r²SCAN", "starting_structure": "a calculated one from the Alexandria database"}, "ground_state": {"method": "r²SCAN", "program": "dft", "energy_above_hull_meV_per_atom": 81, "magnetic_order": "antiferromagnetic"}, "notes_on_the_results": {"notes": ["In the calculated order, spins are opposed in all of the Co–Co pairs at 4.10 Å and in half at 4.19 Å. The real crystal's pattern can be another.", "It isn't an altermagnet, since a translation takes one spin's atoms to the other's, which makes the two spins' bands the same at every k-point. None of the orders that were searched is one."]}}